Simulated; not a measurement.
{"title": "A matched pair for the selective deposition of Mo: MoO₂Cl₂, with iPrOH as the inhibitor, on TiN(100) and on Al₂O₃", "precursor": "MoO₂Cl₂ [dichlorodioxomolybdenum]", "inhibitor": "iPrOH [isopropanol]", "co-reactant": "H₂ [hydrogen]", "series": ["Selective deposition: MoO₂Cl₂ [dichlorodioxomolybdenum], after each inhibitor, on two surfaces. The first is bare TiN(100), and the second is amorphous Al₂O₃ with 7.2 OH per nm²"], "method": "Plane-wave PAW DFT, on periodic slabs. Learned potentials quenched any glass and proposed the poses and paths, and r²SCAN+rVV10 refined the lowest, so it gives the structures, bond lengths and charges. The other functionals' energies are single points on those structures, with hybrids only where the slab has a gap. A lower pose or path may exist, and only a few sorts of first reaction were searched. On a layer those were up to three sorts at what is left of the surface, and one attack on the inhibitor.", "known_errors": "Such calculations failed our test of whether they predict a measured selectivity. A kinetic rule, which we fixed beforehand, turned their energies into a call of growth on one surface, on the other, or with no selectivity. It was right for 22 of 50 published cases (44%), where always saying “no selectivity” is right for 25. Of the 25 selective cases it got 6 and had 3 backwards, and it called 9 of the other 25 selective. Where all the functionals agreed it was right for 19 of 38. On 24 further cases it got 11, as does that same guess. This tests the slabs, the energies and that rule together, and says nothing of any one energy's accuracy. The simpler comparisons of rates that are given here weren't tested themselves, and neither they nor the methods' agreement should be read as a forecast of whether or where a film grows. Each surface is one small, ideal patch, which is taken to stay as it is. A rate is that of the most reactive site that was found, however scarce, so a face with few such sites can seem as reactive as one with many. Steps, grain boundaries, dirt, later reactions, the precursor's decomposition in the gas and the growth of nuclei are left out, so a ratio of first steps' rates isn't a film's selectivity. This method's transition states missed our check against measurements: r²SCAN+rVV10 put 18 of 19, mostly of small molecules on silicon and metals, lower against the gas than experiments do, and was off by 0.38 eV on average (76% of their mean size, or 3.7 decades in a rate at 250 °C), and rev-vdW-DF2 by 0.30 eV (59%). A second check judged r²SCAN+rVV10's mean errors by pass marks that we fixed beforehand. Its measurements are mostly of small molecules, and its desorptions mostly of weakly bound ones, near 200 K. The 55 free-energy barriers to desorption from metals were 22% off, mostly too high, which passes, but is no better than guessing one value for all (rev-vdW-DF2 was 30% off, mostly too low, and misses). Without Au and Ag r²SCAN+rVV10's error is 32%, which would miss. The 31 on bare oxides and graphite were 18% off, which passes (rev-vdW-DF2 was 29% off, and misses). The 20 prefactors of desorption were 1.5 decades off, mostly too high, which only just passes, but is no better than guessing one value for all. The 16 free-energy barriers to a first reaction on metals were 26% off, mostly too low, which misses (rev-vdW-DF2 was 26% off, mostly too low, and misses). The 14 free-energy barriers to a layer's decomposition on metals were 51% off, mostly too high, which misses, and is no better than guessing one value for all (rev-vdW-DF2 was 50% off, and misses). The worst was four times too high, in a perfect layer that left its fragments no free site, and 3 more layers gave no value. The 10 chances that a precursor reacts at a collision were 4.2 decades off, too high in 8, which misses, and is no better than guessing one value for all (rev-vdW-DF2 was 4.0 decades off, too high in 8, and misses). About half of those references are our estimates from the dose that saturates a face, whereas the calculation is for its best site. The 12 chances that H₂ or CH₄ reacts at a collision with a metal were 1.6 decades off, too high in 12, which passes (rev-vdW-DF2 was 1.0 decades off, too high in 10, and passes). The 43 full layers' densities were 27% off, which misses. On metals the outcome was right for 42 of 43 molecules that react on heating, and 18 of 27 that leave whole, which misses. Another 5 of its slowest cases hadn't ended. No rate was checked for a precursor of Mo, Ru or Hf, on a native oxide, or for any precursor on a layer. The Al₂O₃ slab isn't in its lowest form. The values here count from the slab as it was prepared, unless they say otherwise.", "definitions": "Energies are electronic ones, in eV, with no zero-point term. A binding energy, a top and a reaction energy count from the surface and the molecule apart, and are negative where they lie lower. A reaction's top is its highest saddle, or what stands in for one, and its products may lie higher still. Its barrier is that top above the whole molecule's bound state, as it's given. No barrier was searched between that state and the gas or a path's start, so the desorption barrier is taken as the binding's size. A reaction's values are those of the site where its path was followed, and its product may lie lower at another. A table of the fastest reaction's rates takes each method's own fastest at each temperature. But on a layer each reaction's way in from the gas was followed too, and gives the top where it's the harder step. A layer's loss counts from the intact layer, with any co-reactant apart. It's that of one of the better-held molecules, so a weaker one may go sooner, and the last ones later. A method that has no value for it is given r²SCAN+rVV10's in the fates. Those and the uptakes are a freshly dosed layer's, before any co-reactant. A star marks what is bound to the surface, and ·H a molecule or ligand that has taken up a hydrogen.", "rates": {"about": "Rates are by transition-state theory, from each named method's energies on r²SCAN+rVV10's structures, with a value for each temperature. The spread is the range of the methods' logarithms. rev-vdW-DF2 and optB88-vdW are close kin, so their agreement shows little. Gases are ideal, with their translation, rigid rotation, symmetry number and spin. Calculated vibrations are r²SCAN+rVV10's harmonic ones, of the whole molecule and of the surface's light atoms that it engages. A small imaginary one counts as real, and any under 50 cm⁻¹ is raised to that. Vibrations from the clean face are r²SCAN+rVV10's harmonic ones for the same sort of state without the inhibitor, so they leave out any entropy that crowding takes. Estimated vibrations come from a rule of ours, which turns a gas's rigid motions into soft vibrations and is fitted to calculated ones, so their prefactors are only typical ones. On 919 calculated states, most of them outside that fit, it misses the free energy's thermal part by 12% on average (about 13-fold in a rate at 280 °C), and by far more with bulky ligands, so it's shifted to match a like calculated state where there is one. Every site is taken to cover 0.2 nm², to match the calculated one, to ignore its neighbours and to trap each molecule that strikes it while it's empty. Desorption follows from that by detailed balance. “At once” marks a constant over kT/h, about 10¹³ s⁻¹, where this theory fails and no spread is given. A reaction's rate is how fast an unreacted site is converted for good, if that were its only reaction. A product can fall back until its by-product leaves, or until a further step uses it up, which is assumed to take a second. Only the time that a site spends unreacted is counted, so a rate can exceed that step's. A layer's group that leaves as a molecule counts as lost only once it's in the gas. An H atom that splits off an arriving molecule on a metal is assumed not to return. The rate includes the wait for a molecule, so it can't exceed the collisions, and methods that all reach that limit may still differ on the barrier. Tunnelling, other conformers and a weakly bound molecule's free gliding are left out, so the spread isn't the whole error. These are single steps on an ideal face, and not rates of growth.", "celsius": [250, 400, 550], "pressures_Pa": {"precursor": 10, "inhibitor": 100, "co-reactant": 100}}, "surfaces": {"TiN(100)": {"is": "bare TiN(100)", "work_function_eV": {"r²SCAN+rVV10": 2.79}}, "Al₂O₃": {"is": "amorphous Al₂O₃ with 7.2 OH per nm²", "note": "This is one patch of 1.1 nm² of one glass, whose sites differ from each other and from other patches'.", "slab's_band_edges_from_the_vacuum_eV": {"r²SCAN+rVV10": {"highest_filled": -6.72, "lowest_empty": -2.14}, "HSE06-D3(BJ)": {"highest_filled": -7.6, "lowest_empty": -1.92}}}}, "precursor_on_the_clean_surfaces": {"TiN(100)": {"whole_molecule": {"held_by": "2 bonds between its O and the face's Ti, 1 bond between its Mo and the face's N and 2 bonds between its Cl and the face's Ti", "shortest_distances_Å": {"its O to the face's Ti": 1.91, "its Mo to the face's N": 2.03, "its Cl to the face's Ti": 2.45}, "its_most_stretched_bond": "Mo–Cl, by 13%", "bader_charge_of_the_bound_molecule_e": -1.6, "binding_energy_eV": {"r²SCAN+rVV10": -4.87, "rev-vdW-DF2": -4.16, "optB88-vdW": -4.36, "spread": "0.71 eV (15%)"}, "vibrations": "calculated", "desorption": {"log10_prefactor_per_second_at_400_C": 18.5, "log10_rate_constant_per_second": {"r²SCAN+rVV10": [-27.1, -16.9, -10.5], "rev-vdW-DF2": [-20.3, -11.6, -6.1], "optB88-vdW": [-22.2, -13.1, -7.4], "spread": [6.8]}}}, "fastest_reaction_by_r²SCAN+rVV10_at_400_C": {"equation": "MoO₂Cl₂ → MoO₂Cl* + Cl*", "doubts": ["Some of these results are doubtful; see the notes after them."], "sort": "scission of its Mo–Cl bond", "lengths_at_its_top_Å": {"Mo–Cl, parting": 4.0}, "bader_charge_of_the_gas's_atoms_at_its_end_e": -1.69, "reaction_energy_eV": {"r²SCAN+rVV10": -4.26, "rev-vdW-DF2": -3.53, "optB88-vdW": -3.77, "spread": "0.73 eV (17%)"}, "vibrations": "calculated", "log10_prefactor_per_second_at_400_C": 12.6, "notes_on_the_results": {"doubts": ["By r²SCAN+rVV10 at 400 °C its product mostly falls back, so its rate rests on the assumed further step, and would be higher if that is quicker."]}}}, "Al₂O₃": "It isn't given here."}, "inhibitor_on_the_clean_surfaces": {"TiN(100)": {"doubts": ["Some of these results are doubtful; see the notes after them."], "whole_molecule": {"held_by": "1 bond between its O and the face's Ti and 1 hydrogen bond between its H and the face's N", "shortest_distances_Å": {"its O to the face's Ti": 2.26, "its H to the face's N": 2.25}, "bader_charge_of_the_bound_molecule_e": -0.03, "binding_energy_eV": {"r²SCAN+rVV10": -0.95, "rev-vdW-DF2": -0.82, "optB88-vdW": -0.92, "spread": "0.13 eV (14%)"}, "vibrations": "calculated", "desorption": {"log10_prefactor_per_second_at_400_C": 16.5, "log10_rate_constant_per_second": {"r²SCAN+rVV10": [8.7, 10.5, 11.5], "rev-vdW-DF2": [9.9, 11.4, 12.3], "optB88-vdW": [8.9, 10.7, 11.7], "spread": [1.2, 0.9, 0.8]}}}, "fastest_reaction_by_r²SCAN+rVV10_at_400_C": {"equation": "iPrOH → OiPr* + H*, by O–H scission, with the H going to the face's N", "doubts": ["Some of these results are doubtful; see the notes after them."], "sort": "scission of its O–H bond at the face's N", "lengths_at_its_top_Å": {"O–H, parting": 1.27, "H–N, forming": 1.26}, "bader_charge_of_the_gas's_atoms_at_its_end_e": -0.27, "reaction_energy_eV": {"r²SCAN+rVV10": -0.88, "rev-vdW-DF2": -0.68, "optB88-vdW": -0.81, "spread": "0.20 eV (23%)"}, "vibrations": "calculated", "log10_prefactor_per_second_at_400_C": 12.8, "notes_on_the_results": {"doubts": ["By r²SCAN+rVV10 at 400 °C its H could return within a second, so its rate holds only if that H is carried off."]}}, "other_reactions": [{"equation": "iPrOH → C₃H₇O* + H*, by C–H scission, with the H going to the face's N", "r²SCAN+rVV10": {"reaction_energy_eV": 0.11}, "notes_on_the_results": {"doubts": ["At 400 °C its product mostly falls back."]}}, {"equation": "iPrOH → C₃H₇O* + H*, by C–H scission, on the face's metal atoms", "doubts": ["Some of these results are doubtful; see the notes after them."], "r²SCAN+rVV10": {"reaction_energy_eV": -0.39}, "notes_on_the_results": {"doubts": ["Its reaction energy is that of a lower form of the product, to which no way was calculated."]}}], "notes_on_the_results": {"doubts": ["The program warned of the electronic state or energy of the bound molecule (density in vacuum)."]}}, "Al₂O₃": {"cell": "1.11 nm², 111 atoms before the gas, 1×1 k-points and 540 eV", "whole_molecule": {"held_by": "1 bond between its O and the face's Al", "shortest_distances_Å": {"its O to the face's Al": 1.97}, "bader_charge_of_the_bound_molecule_e": 0.0, "binding_energy_eV": {"r²SCAN+rVV10": -1.24, "rev-vdW-DF2": -1.11, "optB88-vdW": -1.26, "HSE06-D3(BJ)": -1.19, "ωB97M-V": -1.26, "spread": "0.15 eV (12%)"}, "vibrations": "calculated", "desorption": {"log10_prefactor_per_second_at_400_C": 17.0, "log10_rate_constant_per_second": {"r²SCAN+rVV10": [6.5, 8.9, 10.3], "rev-vdW-DF2": [7.7, 9.8, 11.1], "optB88-vdW": [6.3, 8.7, 10.2], "HSE06-D3(BJ)": [7.0, 9.3, 10.6], "ωB97M-V": [6.3, 8.7, 10.2], "spread": [1.4, 1.1, 0.9]}}}, "fastest_reaction_by_r²SCAN+rVV10_at_400_C": {"equation": "OH* + iPrOH → OiPr* + H₂O", "sort": "condensation of its O–H with the face's O–H group", "lengths_at_its_top_Å": {"O–H, parting": 1.16, "H–O, forming": 1.29, "Al–O, forming": 1.88}, "desorption_barrier_of_the_by_product_eV": {"r²SCAN+rVV10": 0.61, "rev-vdW-DF2": 0.58, "optB88-vdW": 0.61, "HSE06-D3(BJ)": 0.59, "ωB97M-V": 0.55, "spread": "0.06 eV (10%)"}, "vibrations": "calculated", "log10_prefactor_per_second_at_400_C": 12.2}, "other_reactions": [{"equation": "iPrOH → OiPr* + H*, by O–H scission", "doubts": ["Some of these results are doubtful; see the notes after them."], "r²SCAN+rVV10": {"reaction_energy_eV": -0.66}, "notes_on_the_results": {"doubts": ["At 400 °C its product mostly falls back.", "Its product is only a shoulder just past the saddle, and no settled form of it was found."]}}]}}, "inhibitor_layers": {"TiN(100)": {"form": "a layer of C₃H₇O from iPrOH, held by O–Ti bonds (iPrOH → C₃H₇O* + ½ H₂)", "doubts": ["Some of these results are doubtful; see the notes after them."], "molecules_in_the_cell": 9, "molecules_per_nm2": 5.0, "bonds_to_the_face": {"O–Ti": {"for_each_molecule": 1.0, "mean_Å": 1.83}}, "share_of_the_face_hidden_from_above": 0.98, "widest_opening_from_above_Å": 0.6, "energy_of_adding_the_first_eV": {"r²SCAN+rVV10": -1.5, "rev-vdW-DF2": -1.26, "optB88-vdW": -1.45, "spread": "0.24 eV (16%)"}, "loss_by_heat": {"equation": "C₃H₇O* → C₃H₇* + O*", "doubts": ["Some of these results are doubtful; see the notes after them."], "vibrations": "calculated and estimated", "notes_on_the_results": {"doubts": ["By r²SCAN+rVV10 at 400 °C its product mostly falls back, so its rate of crossing is an upper limit on its decomposing by this path.", "In C₃H₇O* → C₃H₇* + O* nothing was followed to the gas. Its products lie where the path ended, which may be far above their lowest places. So the molecule may decompose nearly as fast as it crosses that top."]}}, "loss_by_H₂": {"equation": "C₃H₇O* + H₂ → iPrOH + H*", "note": "In r²SCAN+rVV10 its top is crossed far faster than this, and the rate is set by the escape of what leaves.", "reaction_energy_with_the_by_product_adsorbed_eV": {"r²SCAN+rVV10": 0.64, "rev-vdW-DF2": 0.63, "optB88-vdW": 0.68, "spread": "0.05 eV (8%)"}, "reaction_energy_with_the_by_product_in_the_gas_eV": {"r²SCAN+rVV10": 1.73, "rev-vdW-DF2": 1.49, "optB88-vdW": 1.72, "spread": "0.24 eV (14%)"}, "vibrations": "calculated", "log10_rate_per_molecule_per_second": {"r²SCAN+rVV10": [-8.1], "rev-vdW-DF2": [-5.8, -2.7, -1.2], "optB88-vdW": [-8.0, -4.3]}, "notes_on_the_results": {"doubts": ["This is of H₂'s binding. No bound state of the whole molecule was found."]}}, "notes_on_the_results": {"doubts": ["The program warned of the cell with 4 molecules (density in vacuum).", "The program warned of the cell with 5 molecules (density in vacuum).", "The program warned of the cell with 6 molecules (density in vacuum).", "The program warned of the cell with 7 molecules (density in vacuum).", "The program warned of the cell with 8 molecules (density in vacuum).", "The program warned of the cell with 9 molecules (density in vacuum).", "The program warned of the layer with a hole (density in vacuum)."]}}, "Al₂O₃": {"form": "a layer of C₃H₇O from iPrOH, held by O–Al bonds, in place of some of the face's OH (iPrOH + OH* → C₃H₇O* + H₂O)", "molecules_in_the_cell": 4, "molecules_per_nm2": 3.6, "height_Å": 2.8, "bonds_to_the_face": {"O–Al": {"for_each_molecule": 1.2}}, "hydrogen_bonds": {"the face's O–H to its O": {"for_each_molecule": 0.5, "mean_Å": 1.87}}, "share_of_the_face_hidden_from_above": 0.82, "face's_protons_left_in_the_cell": {"O–H": 4}, "energy_of_adding_the_first_eV": {"r²SCAN+rVV10": -0.29, "rev-vdW-DF2": -0.28, "optB88-vdW": -0.39, "HSE06-D3(BJ)": -0.33, "ωB97M-V": -0.35, "spread": "0.11 eV (38%)"}, "loss_by_heat": {"equation": "C₃H₇O* + H* → iPrOH", "vibrations": "calculated"}, "loss_by_H₂": {"equation": "C₃H₇O* + H₂ → iPrOH + H*", "reaction_energy_with_the_by_product_in_the_gas_eV": {"r²SCAN+rVV10": 2.4, "rev-vdW-DF2": 2.27, "optB88-vdW": 2.52, "HSE06-D3(BJ)": 2.3, "ωB97M-V": 2.47, "spread": "0.25 eV (10%)"}, "vibrations": "calculated", "log10_rate_per_molecule_per_second": {"r²SCAN+rVV10": [-14.8, -9.6, -6.5], "rev-vdW-DF2": [-13.5, -8.8, -6.2], "optB88-vdW": [-15.9, -10.5, -7.1], "HSE06-D3(BJ)": [-13.7, -8.8, -6.0], "ωB97M-V": [-15.4, -10.1, -7.2], "spread": [2.4, 1.7, 1.2]}}}}, "precursor_on_a_full_layer": {"TiN(100)": {"note": "These take the layer as given, though r²SCAN+rVV10 doesn't show it to stay at 400 or 550 °C.", "cell": "1.78 nm², with 259 atoms in the slab and its layer, 2×2 k-points and a cutoff of 540 eV", "doubts": ["Some of these results are doubtful; see the notes after them."], "whole_molecule": {"held_by": "the charge that it has traded with the surface, with no bond or hydrogen bond, going by distances", "shortest_distances_Å": {"its Mo to an inhibitor's H": 3.08}, "height_of_its_Mo_above_the_undisturbed_layer's_highest_heavy_atom_Å": 2.3, "bader_charge_of_the_bound_molecule_e": -0.57, "binding_energy_eV": {"r²SCAN+rVV10": -0.93, "rev-vdW-DF2": -0.78, "optB88-vdW": -1.01, "spread": "0.23 eV (25%)"}, "vibrations": "estimated", "desorption": {"log10_prefactor_per_second_at_400_C": 16.4, "log10_rate_constant_per_second": {"r²SCAN+rVV10": [8.8, 10.6, 11.6], "rev-vdW-DF2": [10.2, 11.7, 12.5], "optB88-vdW": [8.1, 10.0, 11.1], "spread": [1.7, 1.4]}}}, "notes_on_the_results": {"doubts": ["The bound precursor is partly or wholly an ion, with no bond to the face or the layer. Such ions repel, so this binding holds only for about one to a cell, and doesn't show that they would fill the sites. No hybrid checked that transfer of charge, which semilocal functionals tend to overstate."]}}, "Al₂O₃": {"note": "These take the layer as given, though r²SCAN+rVV10 doesn't show it to stay at 250 or 400 or 550 °C.", "cell": "1.11 nm², with 147 atoms in the slab and its layer, 1×1 k-points and a cutoff of 540 eV", "whole_molecule": {"held_by": "bonding of its Mo to an inhibitor's O and hydrogen bonding of its Cl to the face's H", "shortest_distances_Å": {"its Cl to the face's H": 2.05, "its Mo to an inhibitor's O": 2.03}, "height_of_its_Mo_above_the_undisturbed_layer's_highest_heavy_atom_Å": -0.8, "bader_charge_of_the_bound_molecule_e": -0.22, "binding_energy_eV": {"r²SCAN+rVV10": -0.57, "rev-vdW-DF2": -0.31, "optB88-vdW": -0.58, "HSE06-D3(BJ)": -0.57, "ωB97M-V": -0.66, "spread": "0.35 eV (61%)"}, "vibrations": "estimated", "desorption": {"log10_rate_constant_per_second": {"r²SCAN+rVV10": ["at once", "at once", "at once"], "rev-vdW-DF2": ["at once", "at once", "at once"], "optB88-vdW": [13.0, "at once", "at once"], "HSE06-D3(BJ)": ["at once", "at once", "at once"], "ωB97M-V": [12.2, "at once", "at once"]}}}, "fastest_reaction_by_r²SCAN+rVV10_at_400_C": {"equation": "O–H* + MoO₂Cl₂ → O–MoO₂Cl* + HCl", "doubts": ["Some of these results are doubtful; see the notes after them."], "sort": "exchange of its Cl with the face's O–H", "lengths_at_its_top_Å": {"O–H, parting": 1.24, "H–Cl, forming": 1.51, "Mo–O, forming": 2.32}, "reaction_energy_with_the_by_product_in_the_gas_eV": {"r²SCAN+rVV10": 0.0, "rev-vdW-DF2": 0.2, "optB88-vdW": 0.01, "HSE06-D3(BJ)": -0.01, "ωB97M-V": 0.0, "spread": "0.21 eV"}, "vibrations": "calculated and estimated", "log10_prefactor_per_second_at_400_C": 13.2, "notes_on_the_results": {"doubts": ["Other bonds changed too, or an inhibitor was pushed up, and the energies include that."]}}}}, "precursor_on_a_layer_with_one_molecule_missing": {"TiN(100)": {"note": "These take the layer as given, though r²SCAN+rVV10 doesn't show it to stay at 400 or 550 °C.", "cell": "1.78 nm², with 248 atoms in the slab and its layer, 2×2 k-points and a cutoff of 540 eV", "not_searched": ["The products of scission of its Mo–Cl bond didn't keep their bonds as DFT relaxed them."], "whole_molecule": {"held_by": "bonding of its O to the face's Ti and bonding of its Cl to the face's Ti", "shortest_distances_Å": {"its Cl to the face's Ti": 2.55, "its O to the face's Ti": 1.79}, "height_of_its_Mo_above_the_undisturbed_layer's_highest_heavy_atom_Å": -0.8, "bader_charge_of_the_bound_molecule_e": -1.22, "binding_energy_eV": {"r²SCAN+rVV10": -2.02, "rev-vdW-DF2": -1.22, "optB88-vdW": -1.59, "spread": "0.80 eV (40%)"}, "vibrations": "estimated", "desorption": {"log10_prefactor_per_second_at_400_C": 19.1, "log10_rate_constant_per_second": {"r²SCAN+rVV10": [0.3, 4.5, 7.2], "rev-vdW-DF2": [8.0, 10.5, 12.1], "optB88-vdW": [7.7, 9.8]}}}, "fastest_reaction_by_r²SCAN+rVV10_at_400_C": {"doubts": ["Some of these results are doubtful; see the notes after them."], "sort": "an attack at the O that anchors the inhibitor, with a ligand going to the face's Ti", "lengths_at_its_top_Å": {"Mo–Cl, parting": 2.42, "Mo–O, forming": 2.49, "Cl–Ti, forming": 2.56}, "reaction_energy_with_the_by_product_in_the_gas_eV": {"r²SCAN+rVV10": -0.25, "rev-vdW-DF2": -0.29, "optB88-vdW": -0.18, "spread": "0.11 eV (44%)"}, "vibrations": "estimated", "log10_prefactor_per_second_at_400_C": 13.2, "notes_on_the_results": {"doubts": ["The surface without what leaves was built afresh from the undisturbed layer, which gave a lower form than the search's own. No path to that form was searched."]}}, "notes_on_the_results": {"doubts": ["The whole precursor binds more strongly once it has entered between the inhibitors, which is listed as a reaction."]}}, "Al₂O₃": {"note": "These take the layer as given, though r²SCAN+rVV10 doesn't show it to stay at 250 or 400 or 550 °C.", "cell": "1.11 nm², with 138 atoms in the slab and its layer, 1×1 k-points and a cutoff of 540 eV", "whole_molecule": {"held_by": "bonding of its Mo to an inhibitor's O and hydrogen bonding of its O to the face's H", "shortest_distances_Å": {"its Mo to an inhibitor's O": 2.13}, "height_of_its_Mo_above_the_undisturbed_layer's_highest_heavy_atom_Å": -0.3, "bader_charge_of_the_bound_molecule_e": -0.18, "binding_energy_eV": {"r²SCAN+rVV10": -1.26, "rev-vdW-DF2": -1.02, "optB88-vdW": -1.25, "HSE06-D3(BJ)": -1.32, "spread": "0.30 eV (24%)"}, "vibrations": "estimated", "desorption": {"log10_prefactor_per_second_at_400_C": 18.0, "log10_rate_constant_per_second": {"r²SCAN+rVV10": [5.8, 8.5, 10.2], "rev-vdW-DF2": [8.1, 10.3, 11.7], "optB88-vdW": [5.9, 8.6, 10.3], "HSE06-D3(BJ)": [8.1, 9.9]}}}, "fastest_reaction_by_r²SCAN+rVV10_at_400_C": {"equation": "[C₃H₇O]* + MoO₂Cl₂ → Cl* + [C₃H₇O]MoO₂Cl, where the inhibitor's group is in square brackets", "doubts": ["Some of these results are doubtful; see the notes after them."], "sort": "an attack at the O that anchors the inhibitor, with a ligand going to the face's Al", "lengths_at_its_top_Å": {"Mo–Cl, parting": 2.63, "Mo–O, forming": 1.94, "Cl–Al, forming": 2.32}, "reaction_energy_with_the_by_product_in_the_gas_eV": {"r²SCAN+rVV10": -0.14, "rev-vdW-DF2": -0.14, "optB88-vdW": -0.02, "HSE06-D3(BJ)": -0.15, "spread": "0.13 eV (93%)"}, "desorption_barrier_of_the_by_product_eV": {"r²SCAN+rVV10": 0.7, "rev-vdW-DF2": 0.6, "optB88-vdW": 0.79, "HSE06-D3(BJ)": 0.77, "spread": "0.19 eV (27%)"}, "vibrations": "estimated", "log10_prefactor_per_second_at_400_C": 13.2, "notes_on_the_results": {"doubts": ["Its saddle is so flat that the precursor's and the reacting atoms' vibrations show no unstable mode, so it may be only a shoulder."]}}, "other_reactions": [{"equation": "O–H* + MoO₂Cl₂ → O–MoO₂Cl* + HCl", "r²SCAN+rVV10": {"reaction_energy_with_the_by_product_in_the_gas_eV": -0.24}}]}}, "comparison": {"about": "These are calculated steps on ideal slabs, and no forecast of whether or where a film grows, even where the methods agree. A rule that we built on such steps called 22 of 50 published cases of selective deposition rightly (44%), where always saying “no selectivity” gets 25. What follows comes from the same states as the rates above. The precursor's uptake is how often an empty site gains it for at least a second. Where the bound molecule stays that long, every collision is assumed to count, less any that a calculated saddle before that state turns back. Otherwise it's the collisions times the chance of its likeliest reaction that leaves its central atom there. It has a range where a product can fall back or carry that atom off, or where the whole molecule, if it ignored its neighbours, would fill most sites but leaves within a second, as the further step that uses that state up takes a second or no time. Where r²SCAN+rVV10 has a by-product leave within that second, its calculated exit is the further step, and gives no range. By our own criterion the inhibitor stays where a lone molecule takes the layer's form within 100 s at 100 Pa, and then can't return to the gas within a second. A form that loses an H to a metal, or an acidic one to a bare metallic nitride's N or a metal's adsorbed O (whose hop to the metal is assumed), stays instead unless it's over 0.2 eV uphill in free energy, with that H adsorbed or gone as H₂ at 0.1 Pa, and always where we lack the H's energy. The layer is then taken to be complete, unless heat removes one of its molecules, or takes one over the top of a scission on a metal (other than a β hydrogen's), within a second, which may only thin it, and the precursor then has no rate. Nor has it where a form that wouldn't last crosses such a top, or loses one of two fragments other than H, sooner than it returns to the gas. Otherwise, where no form stays the surface is taken to be clean, though a few molecules may still break there, and where only another form does, whose layer wasn't calculated, the precursor has no rate. A layer is full by our own cut-off on what a further molecule gains, and a missing molecule's site is as it was before the inhibitor came. Further bonds, cross-links and reactions of a molecule's leftover ligands are left out, and only a few sorts of loss were searched. A form that has given off a by-product is assumed not to return, though on a hydroxylated oxide it might, by taking a neighbouring OH's proton.", "the_inhibitor's_fate": {"TiN(100)": {"r²SCAN+rVV10": ["stays", "may decompose", "thins or decomposes"], "rev-vdW-DF2": ["stays", "thins or decomposes", "thins or decomposes"], "optB88-vdW": ["stays", "thins or decomposes", "thins or decomposes"]}, "Al₂O₃": {"r²SCAN+rVV10": ["thins or decomposes", "thins or decomposes", "thins or decomposes"], "rev-vdW-DF2": ["thins or decomposes", "thins or decomposes", "thins or decomposes"], "optB88-vdW": ["thins or decomposes", "thins or decomposes", "thins or decomposes"], "HSE06-D3(BJ)": ["thins or decomposes", "thins or decomposes", "thins or decomposes"], "ωB97M-V": ["thins or decomposes", "thins or decomposes", "thins or decomposes"]}}}}